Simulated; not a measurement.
{"material": "Cu₂Sb on AlN(000-1)", "family": "contacts to nitride semiconductors", "design": {"semiconductor": "AlN", "face": "(000-1)", "contact": "Cu2Sb"}, "name": "Cu₂Sb on AlN(000-1)", "semiconductor": "AlN", "semiconductor_face": "(000-1)", "contact": "Cu2Sb", "contact_structure": "relaxed from COD 9008317", "contact_space_group": "P4/nmm", "spin": "none, so any magnetic order is left out", "terminating_element": null, "segregated_element": null, "method": "Periodic cells of alternating semiconductor and contact, each with two interfaces and its own orientation of the contact, which takes the strain. The learned potential PET-MAD chose each cell's endings and arrangement. Our DFT code then relaxed all but the semiconductor's middle in r²SCAN (PAW, 480 eV). A barrier joins r²SCAN's Fermi level to the bulk's HSE06 band edges through the electrostatic potential in that middle, with spin–orbit coupling in the valence edge. It is the named face's, and the interface energy is the mean of that face's and the opposite one's. The interface energy is against the bulk semiconductor and the strained contact, whose strain energy is the learned potential's, at the chemical potentials given, which are in the middle of any range that is left free, and against the pure element for any added atoms. That with no reservoir has each cell at the potentials that favour it least, of those that the two crystals allow. A relaxation has settled once its forces are under 0.12 eV/Å and the next step promises under 0.03 eV, or once they are under 0.35 eV/Å and two steps have gained under 0.03 eV.", "check_against_measurements": {"summary": "This method failed its comparison with measurements on such contacts. Against published electron barriers of 13 contacts on GaN and AlN, it was 1.16 eV off (root mean square), though studies of n-type and p-type layers differ by more than that among themselves. Within one study, the difference between two contacts was 1.00 eV off, which is worse than the 0.42 eV of predicting none. AlGaN₂, BN, most compounds and interface energies are unchecked. That comparison came before the search was made to favour stoichiometric faces, and a rerun of most of its cases was still worse than predicting none. The calculated gaps of GaN and AlN are 3.15 and 5.61 eV, against a measured 3.43 (Liu et al., MRS Proceedings) and 6.02 (Physical Review B 82, 075208, 2010). So these values are this method's, and aren't known to be a real contact's.", "properties": {}}, "notes": ["on this polar face the barrier is rough, as the potential's slope in the semiconductor's middle is followed in a straight line to the face", "every interface is clean and at 0 K; the search lets the outer 3 to 4 Å of each crystal mix, which for a reactive metal can take up most or all of the contact, as that may be only 11 Å thick", "the search is short and can miss the lowest arrangement, and the barriers have no image lowering or band bending", "the k-mesh is shifted to leave out the zone's centre, so states at a band's very edge aren't sampled; a negative barrier means that the Fermi level lies in the band, and its size is rough", "VASP supplied the band edges' small steps from the k-mesh to the true extrema, and the spin–orbit shift", "in choosing the cells, any more or less N than a stoichiometric face has was priced at whichever end of the semiconductor's range of chemical potentials favours it least", "the search could add or remove outer atoms, so the element that meets the contact needn't be the one that usually ends this face"], "electron_barrier_eV": 3.54, "hole_barrier_eV": 2.07, "hse06_band_gap_eV": 5.61, "interface_energy_J_per_m2": 1.83, "interface_energy_with_no_reservoir_J_per_m2": 1.84, "values_are": "means over the cells", "cells_without_a_result": 0, "barrier_standard_error_eV": 0.23, "barrier_standard_error_is": "from these cells' scatter", "chemical_potentials_against_the_elements_eV": {"Al": -1.63, "N": -1.63, "Cu": 0.03, "Sb": 0.03}, "cells": [{"contact_face": "(101)", "contact_strains_percent": [2.6, -1.9], "area_angstrom2": 58.5, "formula": "Al63Cu27N63Sb16", "electron_barrier_eV": 3.23, "hole_barrier_eV": 2.38, "interface_energy_J_per_m2": 1.87, "rough_electron_barrier_at_the_opposite_face_eV": 1.91, "k_mesh": [4, 4, 1], "largest_force_eV_per_angstrom": 0.028, "relaxation_settled": true, "thickest_mixed_layer_angstrom": 0.0, "contact_atoms": 43, "contact_atoms_over_3.6_angstrom_from_the_semiconductors": 28, "structure_from_the_learned_potential": {"lattice_angstrom": [[6.212, 5.38, 0.0], [-7.765, 2.69, 0.0], [-2.727, 1.747, 35.462]], "species": ["Cu", "Cu", "Cu", "Cu", "Cu", "Cu", "Sb", "Sb", "Sb", "Sb", "Cu", "Al", "Al", "Al", "Al", "Al", "Al", "Al", "N", "N", "N", "N", "N", "N", "N", "Al", "Al", "Al", "Al", "Al", "Al", "Al", "N", "N", "N", "N", "N", "N", "N", "Al", "Al", "Al", "Al", "Al", "Al", "Al", "N", "N", "N", "N", "N", "N", "N", "Al", "Al", "Al", "Al", "Al", "Al", "Al", "N", "N", "N", "N", "N", "N", "N", "Al", "Al", "Al", "Al", "Al", "Al", "Al", "N", "N", "N", "N", "N", "N", "N", "Al", "Al", "Al", "Al", "Al", "Al", "Al", "N", "N", "N", "N", "N", "N", "N", "Al", "Al", "Al", "Al", "Al", "Al", "Al", "N", "N", "N", "N", "N", "N", "N", "Al", "Al", "Al", "Al", "Al", "Al", "Al", "N", "N", "N", "N", "N", "N", "N", "Al", "Al", "Al", "Al", "Al", "Al", "Al", "N", "N", "N", "N", "N", "N", "N", "Cu", "Cu", "Cu", "Sb", "Sb", "Sb", "Sb", "Cu", "Cu", "Cu", "Cu", "Cu", "Cu", "Cu", "Sb", "Sb", "Sb", "Sb", "Cu", "Cu", "Cu", "Cu", "Cu", "Cu", "Cu", "Cu", "Sb", "Sb", "Sb", "Sb", "Cu", "Cu"], "cartesian_positions_angstrom": [[4.544, 5.17, -14.725], [0.918, 6.29, -14.457], [-2.25, 3.57, -14.424], [-7.003, 2.714, -13.734], [-3.743, 5.457, -13.633], [1.651, 2.309, -12.951], [-4.461, 2.962, -12.885], [2.376, 4.763, -12.912], [-0.88, 1.985, -12.849], [-1.195, 5.579, -12.745], [4.902, 4.802, -12.352], [1.547, 2.688, -10.309], [3.114, 5.337, -10.274], [-3.062, 5.446, -10.255], [-1.52, 2.654, -10.246], [6.147, 5.357, -10.211], [-4.646, 2.706, -10.191], [-0.018, 5.387, -10.169], [-6.249, 3.577, -9.732], [-3.066, 3.623, -9.734], [1.558, 6.277, -9.7], [0.019, 3.588, -9.684], [3.102, 3.541, -9.678], [-1.595, 0.89, -9.604], [-1.536, 6.285, -9.561], [-6.225, 3.59, -7.758], [-3.091, 3.603, -7.759], [1.56, 6.27, -7.742], [0.008, 3.583, -7.738], [3.103, 3.574, -7.743], [-1.567, 0.894, -7.706], [-1.551, 6.281, -7.673], [-4.654, 2.696, -7.226], [1.551, 2.68, -7.186], [-1.554, 2.7, -7.186], [0.014, 5.374, -7.175], [3.096, 5.365, -7.174], [-3.112, 5.377, -7.169], [0.003, 0.012, -7.162], [-4.656, 2.692, -5.276], [-3.111, 5.376, -5.252], [-1.554, 2.694, -5.26], [0.007, 5.376, -5.254], [0.004, 0.006, -5.248], [1.554, 2.686, -5.262], [3.103, 5.375, -5.255], [-6.205, 3.585, -4.693], [3.102, 3.584, -4.688], [-3.109, 3.583, -4.694], [-1.552, 6.274, -4.697], [-1.555, 0.898, -4.694], [0.001, 3.583, -4.692], [1.554, 6.281, -4.696], [-6.212, 3.586, -2.781], [3.106, 3.586, -2.781], [-3.106, 3.586, -2.781], [-1.553, 6.276, -2.781], [-1.553, 0.897, -2.781], [0.0, 3.586, -2.781], [1.553, 6.276, -2.781], [-4.659, 2.69, -2.193], [-3.106, 5.38, -2.193], [-1.553, 2.69, -2.193], [0.0, 5.38, -2.193], [0.0, 0.0, -2.193], [1.553, 2.69, -2.193], [3.106, 5.38, -2.193], [-4.659, 2.69, -0.294], [-3.106, 5.38, -0.294], [-1.553, 2.69, -0.294], [0.0, 5.38, -0.294], [0.0, 0.0, -0.294], [1.553, 2.69, -0.294], [3.106, 5.38, -0.294], [-6.212, 3.586, 0.294], [3.106, 3.586, 0.294], [-3.106, 3.586, 0.294], [-1.553, 6.276, 0.294], [-1.553, 0.897, 0.294], [0.0, 3.586, 0.294], [1.553, 6.276, 0.294], [-6.212, 3.586, 2.193], [3.106, 3.586, 2.193], [-3.106, 3.586, 2.193], [-1.553, 6.276, 2.193], [-1.553, 0.897, 2.193], [0.0, 3.586, 2.193], [1.553, 6.276, 2.193], [-4.659, 2.69, 2.781], [-3.106, 5.38, 2.781], [-1.553, 2.69, 2.781], [0.0, 5.38, 2.781], [0.0, 0.0, 2.781], [1.553, 2.69, 2.781], [3.106, 5.38, 2.781], [-4.657, 2.69, 4.676], [-3.106, 5.378, 4.672], [-1.552, 2.69, 4.683], [0.003, 5.381, 4.684], [-0.001, -0.001, 4.677], [1.554, 2.688, 4.679], [3.108, 5.381, 4.684], [-6.211, 3.582, 5.273], [3.11, 3.582, 5.274], [-3.11, 3.59, 5.28], [-1.56, 6.274, 5.274], [-1.549, 0.896, 5.277], [0.002, 3.584, 5.271], [1.556, 6.283, 5.279], [-0.004, 3.587, 7.166], [-1.556, 6.274, 7.166], [-6.206, 3.58, 7.164], [3.112, 3.583, 7.166], [-1.551, 0.894, 7.176], [-3.112, 3.591, 7.176], [1.556, 6.285, 7.18], [-0.007, 5.385, 7.736], [1.562, 2.681, 7.753], [-1.566, 2.693, 7.753], [3.108, 5.368, 7.752], [-1.54, 8.061, 7.777], [-4.659, 2.707, 7.804], [-3.104, 5.379, 7.818], [0.023, 5.364, 9.62], [1.533, 2.706, 9.629], [-1.536, 2.673, 9.646], [3.106, 5.409, 9.648], [6.196, 5.372, 9.67], [-4.667, 2.675, 9.715], [-3.099, 5.371, 9.72], [-0.003, 3.586, 10.152], [1.546, 6.272, 10.178], [-1.55, 0.882, 10.176], [3.1, 3.595, 10.266], [-6.23, 3.612, 10.299], [-1.531, 6.262, 10.287], [-3.105, 3.569, 10.331], [1.49, 5.968, 12.107], [-1.428, 1.157, 12.087], [0.046, 3.675, 12.129], [1.187, 1.15, 12.418], [2.798, 3.751, 12.408], [-1.17, 6.054, 12.457], [-2.868, 3.35, 12.53], [-5.029, 2.355, 13.793], [3.224, 6.175, 13.951], [-0.875, 2.461, 14.049], [-3.083, 6.481, 14.168], [0.847, 4.907, 14.248], [-3.685, 4.051, 15.15], [-0.708, 6.677, 15.268], [-0.862, 0.505, 15.745], [2.345, 3.246, 15.791], [-4.375, 1.518, 16.166], [-1.138, 4.175, 15.986], [-6.061, 3.477, 16.556], [-2.873, 6.064, 16.724], [3.329, 5.227, 17.554], [0.223, 2.597, 17.609], [-3.582, 3.765, 17.623], [-0.453, 6.461, 17.729], [2.704, 2.958, 18.452], [-0.526, 0.209, 18.428], [-2.227, 2.132, 19.096], [0.965, 4.821, 19.174], [-5.78, 3.227, 19.28], [-2.522, 5.752, 19.394], [0.203, 2.462, 20.089], [3.506, 5.012, 20.095]]}, "structure_relaxed_in_r2scan": {"lattice_angstrom": [[6.212, 5.38, 0.0], [-7.765, 2.69, 0.0], [-2.705, 1.762, 35.477]], "species": ["Cu", "Cu", "Cu", "Cu", "Cu", "Cu", "Sb", "Sb", "Sb", "Sb", "Cu", "Al", "Al", "Al", "Al", "Al", "Al", "Al", "N", "N", "N", "N", "N", "N", "N", "Al", "Al", "Al", "Al", "Al", "Al", "Al", "N", "N", "N", "N", "N", "N", "N", "Al", "Al", "Al", "Al", "Al", "Al", "Al", "N", "N", "N", "N", "N", "N", "N", "Al", "Al", "Al", "Al", "Al", "Al", "Al", "N", "N", "N", "N", "N", "N", "N", "Al", "Al", "Al", "Al", "Al", "Al", "Al", "N", "N", "N", "N", "N", "N", "N", "Al", "Al", "Al", "Al", "Al", "Al", "Al", "N", "N", "N", "N", "N", "N", "N", "Al", "Al", "Al", "Al", "Al", "Al", "Al", "N", "N", "N", "N", "N", "N", "N", "Al", "Al", "Al", "Al", "Al", "Al", "Al", "N", "N", "N", "N", "N", "N", "N", "Al", "Al", "Al", "Al", "Al", "Al", "Al", "N", "N", "N", "N", "N", "N", "N", "Cu", "Cu", "Cu", "Sb", "Sb", "Sb", "Sb", "Cu", "Cu", "Cu", "Cu", "Cu", "Cu", "Cu", "Sb", "Sb", "Sb", "Sb", "Cu", "Cu", "Cu", "Cu", "Cu", "Cu", "Cu", "Cu", "Sb", "Sb", "Sb", "Sb", "Cu", "Cu"], "cartesian_positions_angstrom": [[4.478, 5.157, -14.75], [0.857, 6.244, -14.458], [-2.314, 3.531, -14.459], [-7.023, 2.707, -13.746], [-3.775, 5.478, -13.734], [1.636, 2.282, -12.882], [-4.482, 2.971, -12.911], [2.363, 4.75, -12.902], [-0.886, 2.022, -12.848], [-1.245, 5.596, -12.709], [4.878, 4.831, -12.361], [1.543, 2.692, -10.359], [3.11, 5.335, -10.29], [-3.054, 5.447, -10.269], [-1.52, 2.656, -10.268], [6.145, 5.356, -10.247], [-4.652, 2.706, -10.235], [-0.02, 5.386, -10.198], [-6.248, 3.579, -9.724], [-3.075, 3.618, -9.728], [1.558, 6.281, -9.695], [0.018, 3.591, -9.675], [3.103, 3.54, -9.674], [-1.594, 0.891, -9.605], [-1.532, 6.291, -9.557], [-6.226, 3.59, -7.786], [-3.091, 3.601, -7.784], [1.56, 6.273, -7.766], [0.01, 3.584, -7.76], [3.103, 3.57, -7.765], [-1.565, 0.892, -7.724], [-1.548, 6.283, -7.691], [-4.655, 2.699, -7.213], [1.552, 2.68, -7.178], [-1.554, 2.699, -7.178], [0.015, 5.375, -7.164], [3.095, 5.365, -7.169], [-3.11, 5.376, -7.163], [0.003, 0.013, -7.152], [-4.657, 2.693, -5.285], [-3.111, 5.377, -5.262], [-1.554, 2.694, -5.269], [0.008, 5.376, -5.262], [0.004, 0.007, -5.256], [1.554, 2.686, -5.271], [3.102, 5.375, -5.265], [-6.205, 3.586, -4.684], [3.103, 3.585, -4.682], [-3.108, 3.584, -4.687], [-1.552, 6.275, -4.689], [-1.556, 0.898, -4.687], [0.002, 3.584, -4.685], [1.554, 6.283, -4.688], [-6.212, 3.586, -2.781], [3.106, 3.586, -2.781], [-3.106, 3.586, -2.781], [-1.553, 6.276, -2.781], [-1.553, 0.897, -2.781], [0.0, 3.586, -2.781], [1.553, 6.276, -2.781], [-4.659, 2.69, -2.193], [-3.106, 5.38, -2.193], [-1.553, 2.69, -2.193], [0.0, 5.38, -2.193], [0.0, 0.0, -2.193], [1.553, 2.69, -2.193], [3.106, 5.38, -2.193], [-4.659, 2.69, -0.294], [-3.106, 5.38, -0.294], [-1.553, 2.69, -0.294], [0.0, 5.38, -0.294], [0.0, 0.0, -0.294], [1.553, 2.69, -0.294], [3.106, 5.38, -0.294], [-6.212, 3.586, 0.294], [3.106, 3.586, 0.294], [-3.106, 3.586, 0.294], [-1.553, 6.276, 0.294], [-1.553, 0.897, 0.294], [0.0, 3.586, 0.294], [1.553, 6.276, 0.294], [-6.212, 3.586, 2.193], [3.106, 3.586, 2.193], [-3.106, 3.586, 2.193], [-1.553, 6.276, 2.193], [-1.553, 0.897, 2.193], [0.0, 3.586, 2.193], [1.553, 6.276, 2.193], [-4.659, 2.69, 2.781], [-3.106, 5.38, 2.781], [-1.553, 2.69, 2.781], [0.0, 5.38, 2.781], [0.0, 0.0, 2.781], [1.553, 2.69, 2.781], [3.106, 5.38, 2.781], [-4.658, 2.69, 4.682], [-3.107, 5.38, 4.678], [-1.554, 2.69, 4.69], [0.001, 5.381, 4.691], [-0.002, -0.0, 4.684], [1.553, 2.689, 4.685], [3.106, 5.382, 4.689], [-6.21, 3.583, 5.263], [3.11, 3.584, 5.264], [-3.11, 3.592, 5.269], [-1.56, 6.276, 5.265], [-1.551, 0.896, 5.268], [0.002, 3.585, 5.263], [1.555, 6.282, 5.271], [-0.004, 3.587, 7.171], [-1.558, 6.275, 7.167], [-6.204, 3.58, 7.164], [3.112, 3.586, 7.166], [-1.553, 0.895, 7.179], [-3.112, 3.594, 7.174], [1.557, 6.285, 7.184], [-0.007, 5.387, 7.717], [1.562, 2.683, 7.733], [-1.567, 2.695, 7.732], [3.107, 5.369, 7.742], [-1.541, 8.064, 7.752], [-4.657, 2.705, 7.782], [-3.107, 5.381, 7.796], [0.017, 5.368, 9.616], [1.536, 2.712, 9.622], [-1.543, 2.682, 9.64], [3.109, 5.409, 9.658], [6.195, 5.377, 9.658], [-4.654, 2.676, 9.707], [-3.107, 5.373, 9.716], [-0.003, 3.588, 10.118], [1.546, 6.271, 10.156], [-1.546, 0.893, 10.153], [3.097, 3.598, 10.251], [-6.219, 3.607, 10.247], [-1.539, 6.269, 10.242], [-3.102, 3.574, 10.298], [1.432, 5.935, 12.086], [-1.342, 1.219, 12.064], [0.028, 3.68, 12.113], [1.243, 1.112, 12.377], [2.752, 3.755, 12.419], [-1.171, 6.093, 12.431], [-2.798, 3.396, 12.544], [-4.971, 2.351, 13.761], [3.254, 6.148, 13.867], [-0.818, 2.439, 14.066], [-3.097, 6.48, 14.144], [0.813, 4.912, 14.257], [-3.677, 4.038, 15.191], [-0.718, 6.672, 15.269], [-0.884, 0.487, 15.739], [2.345, 3.242, 15.767], [-4.353, 1.482, 16.082], [-1.182, 4.181, 15.954], [-6.049, 3.432, 16.506], [-2.911, 6.083, 16.775], [3.328, 5.282, 17.581], [0.226, 2.57, 17.556], [-3.573, 3.777, 17.655], [-0.493, 6.466, 17.737], [2.753, 2.996, 18.419], [-0.545, 0.2, 18.462], [-2.249, 2.13, 19.133], [0.925, 4.755, 19.117], [-5.749, 3.22, 19.223], [-2.54, 5.737, 19.466], [0.203, 2.354, 20.055], [3.436, 5.016, 20.151]]}}, {"contact_face": "(110)", "contact_strains_percent": [2.7, -5.0], "area_angstrom2": 33.4, "formula": "Al36Cu18N36Sb10", "electron_barrier_eV": 3.4, "hole_barrier_eV": 2.21, "interface_energy_J_per_m2": 1.81, "rough_electron_barrier_at_the_opposite_face_eV": 2.15, "k_mesh": [6, 4, 1], "largest_force_eV_per_angstrom": 0.04, "relaxation_settled": true, "thickest_mixed_layer_angstrom": 0.0, "contact_atoms": 28, "contact_atoms_over_3.6_angstrom_from_the_semiconductors": 20, "structure_from_the_learned_potential": {"lattice_angstrom": [[4.659, 2.69, 0.0], [-3.106, 5.38, 0.0], [0.523, 2.278, 36.942]], "species": ["Cu", "Cu", "Sb", "Sb", "Cu", "Cu", "Cu", "Cu", "Sb", "Sb", "Al", "Al", "Al", "Al", "N", "N", "N", "N", "Al", "Al", "Al", "Al", "N", "N", "N", "N", "Al", "Al", "Al", "Al", "N", "N", "N", "N", "Al", "Al", "Al", "Al", "N", "N", "N", "N", "Al", "Al", "Al", "Al", "N", "N", "N", "N", "Al", "Al", "Al", "Al", "N", "N", "N", "N", "Al", "Al", "Al", "Al", "N", "N", "N", "N", "Al", "Al", "Al", "Al", "N", "N", "N", "N", "Al", "Al", "Al", "Al", "N", "N", "N", "N", "Cu", "Cu", "Sb", "Sb", "Cu", "Cu", "Sb", "Sb", "Cu", "Cu", "Cu", "Cu", "Sb", "Sb", "Cu", "Cu", "Cu", "Cu"], "cartesian_positions_angstrom": [[-1.834, 3.563, -15.661], [2.185, 1.988, -15.661], [0.405, 5.071, -15.759], [-0.05, 0.488, -15.756], [2.5, 4.12, -14.3], [0.172, 2.776, -14.295], [0.396, 5.056, -12.964], [-0.061, 0.486, -12.961], [-1.827, 3.567, -12.753], [2.197, 2.0, -12.749], [4.651, 2.701, -10.269], [0.007, 5.366, -10.267], [-1.56, 2.719, -10.198], [1.577, 2.667, -10.197], [0.027, 3.581, -9.669], [3.116, 3.611, -9.668], [1.519, 6.298, -9.659], [-1.55, 6.234, -9.658], [1.54, 6.284, -7.732], [-1.552, 6.26, -7.732], [0.008, 3.588, -7.732], [3.111, 3.592, -7.732], [-1.555, 2.698, -7.191], [1.559, 2.682, -7.191], [4.655, 2.692, -7.173], [0.002, 5.374, -7.173], [3.106, 5.382, -5.264], [0.001, 5.378, -5.256], [-0.0, 0.0, -5.256], [1.555, 2.687, -5.263], [1.554, 6.276, -4.692], [1.553, 0.896, -4.692], [3.104, 3.588, -4.694], [0.001, 3.583, -4.695], [1.553, 6.276, -2.781], [1.553, 0.897, -2.781], [3.106, 3.586, -2.781], [0.0, 3.586, -2.781], [3.106, 5.38, -2.193], [0.0, 5.38, -2.193], [0.0, 0.0, -2.193], [1.553, 2.69, -2.193], [3.106, 5.38, -0.294], [0.0, 5.38, -0.294], [0.0, 0.0, -0.294], [1.553, 2.69, -0.294], [1.553, 6.276, 0.294], [1.553, 0.897, 0.294], [3.106, 3.586, 0.294], [0.0, 3.586, 0.294], [1.553, 6.276, 2.193], [1.553, 0.897, 2.193], [3.106, 3.586, 2.193], [0.0, 3.586, 2.193], [3.106, 5.38, 2.781], [0.0, 5.38, 2.781], [0.0, 0.0, 2.781], [1.553, 2.69, 2.781], [3.107, 5.38, 4.682], [0.002, 5.379, 4.682], [0.001, -0.001, 4.679], [1.554, 2.689, 4.678], [1.553, 6.278, 5.277], [1.552, 0.897, 5.272], [3.105, 3.584, 5.272], [0.003, 3.585, 5.275], [3.106, 3.587, 7.166], [-1.552, 6.276, 7.166], [0.003, 3.584, 7.173], [1.552, 6.278, 7.178], [-1.551, 2.684, 7.758], [-0.006, 5.379, 7.762], [-0.001, 0.01, 7.775], [1.561, 2.684, 7.779], [-1.55, 2.72, 9.654], [0.025, 5.359, 9.662], [1.549, 8.052, 9.669], [1.536, 2.692, 9.674], [1.548, 6.282, 10.196], [0.005, 3.574, 10.228], [3.101, 3.598, 10.26], [-1.545, 6.262, 10.267], [1.688, 6.092, 12.109], [-0.117, 3.763, 12.166], [3.028, 3.727, 12.412], [-1.512, 6.186, 12.435], [0.679, 5.091, 14.101], [-1.64, 3.746, 14.117], [0.451, 2.812, 15.402], [0.945, 7.329, 15.456], [2.718, 4.258, 15.573], [-1.329, 5.888, 15.602], [0.699, 5.051, 16.915], [-1.617, 3.714, 16.914], [2.798, 4.125, 18.359], [-1.391, 5.994, 18.374], [1.037, 7.168, 18.318], [0.375, 2.94, 18.332], [-1.628, 3.711, 19.815], [0.704, 5.058, 19.815]]}, "structure_relaxed_in_r2scan": {"lattice_angstrom": [[4.659, 2.69, 0.0], [-3.106, 5.38, 0.0], [0.551, 2.247, 36.826]], "species": ["Cu", "Cu", "Sb", "Sb", "Cu", "Cu", "Cu", "Cu", "Sb", "Sb", "Al", "Al", "Al", "Al", "N", "N", "N", "N", "Al", "Al", "Al", "Al", "N", "N", "N", "N", "Al", "Al", "Al", "Al", "N", "N", "N", "N", "Al", "Al", "Al", "Al", "N", "N", "N", "N", "Al", "Al", "Al", "Al", "N", "N", "N", "N", "Al", "Al", "Al", "Al", "N", "N", "N", "N", "Al", "Al", "Al", "Al", "N", "N", "N", "N", "Al", "Al", "Al", "Al", "N", "N", "N", "N", "Al", "Al", "Al", "Al", "N", "N", "N", "N", "Cu", "Cu", "Sb", "Sb", "Cu", "Cu", "Sb", "Sb", "Cu", "Cu", "Cu", "Cu", "Sb", "Sb", "Cu", "Cu", "Cu", "Cu"], "cartesian_positions_angstrom": [[-1.829, 3.545, -15.694], [2.161, 2.014, -15.706], [0.409, 5.059, -15.694], [-0.066, 0.501, -15.697], [2.498, 4.115, -14.274], [0.162, 2.782, -14.273], [0.414, 5.015, -12.896], [-0.1, 0.524, -12.904], [-1.867, 3.609, -12.763], [2.2, 1.944, -12.762], [4.649, 2.716, -10.32], [0.019, 5.357, -10.319], [-1.572, 2.729, -10.209], [1.578, 2.653, -10.212], [0.027, 3.568, -9.669], [3.104, 3.617, -9.67], [1.518, 6.308, -9.657], [-1.543, 6.228, -9.658], [1.535, 6.29, -7.756], [-1.549, 6.253, -7.756], [0.01, 3.586, -7.754], [3.112, 3.594, -7.755], [-1.557, 2.701, -7.184], [1.562, 2.679, -7.184], [4.655, 2.697, -7.163], [0.004, 5.371, -7.163], [3.104, 5.383, -5.272], [0.002, 5.377, -5.263], [-0.001, 0.002, -5.263], [1.556, 2.686, -5.272], [1.553, 6.277, -4.684], [1.554, 0.896, -4.684], [3.103, 3.589, -4.687], [0.001, 3.582, -4.687], [1.553, 6.276, -2.781], [1.553, 0.897, -2.781], [3.106, 3.586, -2.781], [0.0, 3.586, -2.781], [3.106, 5.38, -2.193], [0.0, 5.38, -2.193], [0.0, 0.0, -2.193], [1.553, 2.69, -2.193], [3.106, 5.38, -0.294], [0.0, 5.38, -0.294], [0.0, 0.0, -0.294], [1.553, 2.69, -0.294], [1.553, 6.276, 0.294], [1.553, 0.897, 0.294], [3.106, 3.586, 0.294], [0.0, 3.586, 0.294], [1.553, 6.276, 2.193], [1.553, 0.897, 2.193], [3.106, 3.586, 2.193], [0.0, 3.586, 2.193], [3.106, 5.38, 2.781], [0.0, 5.38, 2.781], [0.0, 0.0, 2.781], [1.553, 2.69, 2.781], [3.104, 5.384, 4.688], [0.0, 5.381, 4.688], [-0.002, 0.002, 4.683], [1.551, 2.691, 4.681], [1.55, 6.282, 5.272], [1.549, 0.899, 5.264], [3.102, 3.587, 5.264], [0.002, 3.586, 5.269], [3.102, 3.592, 7.166], [-1.554, 6.279, 7.166], [0.003, 3.585, 7.176], [1.548, 6.287, 7.182], [-1.556, 2.69, 7.738], [-0.008, 5.381, 7.741], [-0.005, 0.022, 7.765], [1.562, 2.685, 7.769], [-1.558, 2.726, 9.642], [0.021, 5.361, 9.649], [1.541, 8.073, 9.675], [1.544, 2.69, 9.68], [1.541, 6.294, 10.149], [0.003, 3.575, 10.179], [3.09, 3.621, 10.253], [-1.538, 6.256, 10.256], [1.634, 6.188, 12.081], [-0.063, 3.663, 12.131], [2.955, 3.83, 12.432], [-1.465, 6.083, 12.444], [0.709, 5.044, 14.023], [-1.616, 3.689, 14.042], [0.474, 2.765, 15.279], [0.966, 7.288, 15.341], [2.742, 4.207, 15.507], [-1.307, 5.848, 15.522], [0.717, 5.013, 16.799], [-1.593, 3.673, 16.798], [2.822, 4.077, 18.23], [-1.381, 5.977, 18.238], [1.074, 7.112, 18.238], [0.374, 2.941, 18.266], [-1.609, 3.683, 19.715], [0.717, 5.036, 19.715]]}}, {"contact_face": "(001)", "contact_strains_percent": [-1.3, -5.0], "area_angstrom2": 75.2, "formula": "Al81Cu54N81Sb25", "electron_barrier_eV": 3.98, "hole_barrier_eV": 1.63, "interface_energy_J_per_m2": 1.82, "rough_electron_barrier_at_the_opposite_face_eV": 1.91, "k_mesh": [6, 2, 1], "largest_force_eV_per_angstrom": 0.014, "relaxation_settled": true, "thickest_mixed_layer_angstrom": 0.0, "contact_atoms": 79, "contact_atoms_over_3.6_angstrom_from_the_semiconductors": 60, "structure_from_the_learned_potential": {"lattice_angstrom": [[4.659, 2.69, 0.0], [-9.318, 10.759, 0.0], [1.4, -2.07, 39.211]], "species": ["Cu", "Cu", "Cu", "Cu", "Cu", "Cu", "Cu", "Cu", "Cu", "Cu", "Sb", "Cu", "Cu", "Cu", "Cu", "Sb", "Sb", "Sb", "Sb", "Al", "Al", "Al", "Al", "Al", "Al", "Al", "Al", "Al", "N", "N", "N", "N", "N", "N", "N", "N", "N", "Al", "Al", "Al", "Al", "Al", "Al", "Al", "Al", "Al", "N", "N", "N", "N", "N", "N", "N", "N", "N", "Al", "Al", "Al", "Al", "Al", "Al", "Al", "Al", "Al", "N", "N", "N", "N", "N", "N", "N", "N", "N", "Al", "Al", "Al", "Al", "Al", "Al", "Al", "Al", "Al", "N", "N", "N", "N", "N", "N", "N", "N", "N", "Al", "Al", "Al", "Al", "Al", "Al", "Al", "Al", "Al", "N", "N", "N", "N", "N", "N", "N", "N", "N", "Al", "Al", "Al", "Al", "Al", "Al", "Al", "Al", "Al", "N", "N", "N", "N", "N", "N", "N", "N", "N", "Al", "Al", "Al", "Al", "Al", "Al", "Al", "Al", "Al", "N", "N", "N", "N", "N", "N", "N", "N", "N", "Al", "Al", "Al", "Al", "Al", "Al", "Al", "Al", "Al", "N", "N", "N", "N", "N", "N", "N", "N", "N", "Al", "Al", "Al", "Al", "Al", "Al", "Al", "Al", "Al", "N", "N", "N", "N", "N", "N", "N", "N", "N", "Cu", "Cu", "Cu", "Cu", "Cu", "Cu", "Cu", "Cu", "Cu", "Cu", "Cu", "Cu", "Cu", "Cu", "Cu", "Sb", "Sb", "Sb", "Sb", "Sb", "Sb", "Sb", "Sb", "Sb", "Sb", "Cu", "Cu", "Cu", "Cu", "Cu", "Cu", "Cu", "Cu", "Cu", "Cu", "Cu", "Cu", "Cu", "Cu", "Cu", "Cu", "Cu", "Cu", "Cu", "Cu", "Sb", "Sb", "Sb", "Sb", "Sb", "Sb", "Sb", "Sb", "Sb", "Sb", "Cu", "Cu", "Cu", "Cu", "Cu"], "cartesian_positions_angstrom": [[-0.181, 3.308, -14.687], [1.236, 0.862, -14.688], [-1.514, 5.709, -14.683], [-6.67, 9.264, -14.681], [0.81, 7.023, -14.674], [-4.372, 10.617, -14.672], [-2.944, 8.141, -14.647], [-5.28, 6.808, -14.648], [3.59, 2.231, -14.654], [2.185, 4.662, -14.656], [1.668, 2.745, -12.943], [0.337, 5.201, -12.882], [-6.183, 11.124, -12.881], [-3.302, 6.105, -12.883], [-2.563, 10.201, -12.884], [-4.775, 8.677, -12.823], [-1.069, 7.645, -12.824], [-1.924, 3.802, -12.732], [-8.523, 9.862, -12.732], [-3.111, 5.396, -10.292], [0.006, 5.378, -10.297], [-6.209, 10.762, -10.298], [-3.092, 10.745, -10.291], [1.565, 2.695, -10.21], [-9.279, 10.719, -10.161], [-1.567, 2.74, -10.162], [-1.543, 8.051, -10.152], [-4.669, 8.085, -10.152], [3.137, 3.602, -9.721], [0.018, 3.592, -9.663], [1.569, 0.906, -9.664], [-6.236, 8.979, -9.66], [-1.552, 6.247, -9.662], [-3.094, 8.96, -9.656], [-4.657, 6.288, -9.656], [1.519, 6.3, -9.644], [-4.654, 11.612, -9.643], [3.115, 3.591, -7.737], [-6.226, 8.973, -7.734], [-1.554, 6.26, -7.735], [0.006, 3.596, -7.731], [-7.753, 11.657, -7.731], [1.535, 6.287, -7.728], [-4.66, 11.635, -7.728], [-3.103, 8.971, -7.718], [-4.654, 6.276, -7.718], [-1.554, 2.693, -7.201], [-9.315, 10.756, -7.201], [1.562, 2.695, -7.194], [-1.551, 8.061, -7.189], [-4.664, 8.074, -7.188], [-0.002, 5.377, -7.168], [-3.108, 5.382, -7.167], [-6.215, 10.758, -7.167], [-3.105, 10.756, -7.167], [-6.211, 10.758, -5.253], [-4.661, 8.071, -5.26], [-3.104, 10.758, -5.252], [-3.105, 5.38, -5.252], [-1.552, 8.066, -5.26], [-1.553, 2.691, -5.265], [-0.0, 5.379, -5.253], [0.001, -0.001, -5.265], [1.556, 2.69, -5.262], [1.55, 0.897, -4.698], [-6.212, 8.965, -4.69], [-4.659, 11.658, -4.694], [-4.661, 6.277, -4.696], [-3.106, 8.962, -4.696], [-3.104, 3.584, -4.694], [-1.553, 6.276, -4.69], [3.107, 3.587, -4.701], [0.001, 3.582, -4.698], [1.553, 0.897, -2.781], [-6.212, 8.966, -2.781], [-4.659, 11.656, -2.781], [-4.659, 6.276, -2.781], [-3.106, 8.966, -2.781], [-3.106, 3.586, -2.781], [-1.553, 6.276, -2.781], [3.106, 3.586, -2.781], [0.0, 3.586, -2.781], [-6.212, 10.759, -2.193], [-4.659, 8.069, -2.193], [-3.106, 10.759, -2.193], [-3.106, 5.38, -2.193], [-1.553, 8.069, -2.193], [-1.553, 2.69, -2.193], [0.0, 5.38, -2.193], [0.0, 0.0, -2.193], [1.553, 2.69, -2.193], [-6.212, 10.759, -0.294], [-4.659, 8.069, -0.294], [-3.106, 10.759, -0.294], [-3.106, 5.38, -0.294], [-1.553, 8.069, -0.294], [-1.553, 2.69, -0.294], [0.0, 5.38, -0.294], [0.0, 0.0, -0.294], [1.553, 2.69, -0.294], [1.553, 0.897, 0.294], [-6.212, 8.966, 0.294], [-4.659, 11.656, 0.294], [-4.659, 6.276, 0.294], [-3.106, 8.966, 0.294], [-3.106, 3.586, 0.294], [-1.553, 6.276, 0.294], [3.106, 3.586, 0.294], [0.0, 3.586, 0.294], [1.553, 0.897, 2.193], [-6.212, 8.966, 2.193], [-4.659, 11.656, 2.193], [-4.659, 6.276, 2.193], [-3.106, 8.966, 2.193], [-3.106, 3.586, 2.193], [-1.553, 6.276, 2.193], [3.106, 3.586, 2.193], [0.0, 3.586, 2.193], [-6.212, 10.759, 2.781], [-4.659, 8.069, 2.781], [-3.106, 10.759, 2.781], [-3.106, 5.38, 2.781], [-1.553, 8.069, 2.781], [-1.553, 2.69, 2.781], [0.0, 5.38, 2.781], [0.0, 0.0, 2.781], [1.553, 2.69, 2.781], [-6.211, 10.76, 4.685], [-4.657, 8.068, 4.684], [-3.104, 10.758, 4.684], [-3.104, 5.379, 4.683], [-1.551, 8.067, 4.686], [-1.551, 2.691, 4.683], [0.0, 5.379, 4.686], [0.0, 0.001, 4.684], [1.552, 2.692, 4.686], [1.552, 0.899, 5.268], [-6.21, 8.965, 5.266], [-4.658, 11.657, 5.266], [-4.656, 6.273, 5.271], [-3.104, 8.963, 5.268], [-3.105, 3.586, 5.273], [-1.553, 6.272, 5.277], [3.106, 3.589, 5.271], [-0.003, 3.587, 5.277], [-3.106, 3.586, 7.173], [-6.212, 8.969, 7.169], [-4.657, 11.654, 7.169], [-4.658, 6.275, 7.174], [3.106, 3.586, 7.174], [1.551, 0.902, 7.172], [-3.103, 8.961, 7.172], [-1.549, 6.275, 7.182], [0.0, 3.59, 7.182], [-6.214, 10.764, 7.745], [-3.102, 10.754, 7.744], [1.554, 2.696, 7.755], [-1.547, 8.067, 7.755], [-4.661, 8.067, 7.754], [4.657, 2.689, 7.755], [0.008, 5.384, 7.766], [-1.558, 2.69, 7.775], [-3.108, 5.373, 7.774], [-3.09, 10.748, 9.65], [-6.212, 10.776, 9.65], [-4.655, 8.087, 9.659], [-1.543, 8.064, 9.663], [1.556, 2.699, 9.663], [-9.298, 10.752, 9.66], [0.007, 5.381, 9.673], [-1.531, 2.692, 9.675], [-3.091, 5.393, 9.675], [1.551, 0.911, 10.19], [-1.541, 6.274, 10.197], [-3.093, 8.954, 10.19], [0.007, 3.595, 10.197], [-6.217, 8.982, 10.196], [-4.646, 11.64, 10.199], [-4.663, 6.28, 10.253], [3.109, 3.577, 10.257], [1.55, 6.271, 10.323], [-3.869, 4.646, 12.045], [2.097, 5.081, 12.043], [3.463, 2.783, 12.065], [-5.167, 6.974, 12.066], [-6.554, 9.387, 12.07], [-4.454, 11.133, 12.07], [1.323, 1.145, 12.094], [-3.004, 8.642, 12.094], [-1.584, 6.138, 12.113], [-0.135, 3.631, 12.113], [-2.037, 4.2, 13.746], [1.703, 3.16, 13.757], [-8.541, 10.144, 13.749], [-1.068, 7.958, 13.76], [-4.798, 9.043, 13.754], [-0.604, 1.809, 13.935], [-6.213, 11.475, 13.928], [-2.48, 10.393, 13.932], [-3.391, 6.636, 13.94], [0.272, 5.533, 13.954], [-2.019, 4.199, 16.424], [1.712, 3.126, 16.426], [-4.807, 9.044, 16.424], [-1.081, 7.966, 16.428], [-8.535, 10.119, 16.418], [-3.408, 6.62, 16.595], [0.309, 5.546, 16.605], [-6.205, 11.466, 16.585], [-2.477, 10.389, 16.589], [-0.616, 1.782, 16.592], [-3.879, 4.74, 18.302], [-0.155, 3.665, 18.295], [-6.676, 9.584, 18.29], [-2.944, 8.504, 18.293], [3.58, 2.585, 18.292], [-1.552, 6.082, 18.302], [2.176, 5.008, 18.296], [-4.344, 10.928, 18.291], [-5.272, 7.156, 18.293], [1.248, 1.235, 18.291], [-2.012, 4.194, 19.986], [1.713, 3.123, 19.966], [-4.807, 9.04, 19.965], [-1.085, 7.97, 19.986], [-8.538, 10.114, 19.988], [-3.409, 6.619, 20.18], [0.312, 5.55, 20.179], [-6.208, 11.461, 20.172], [-2.477, 10.388, 20.169], [-0.616, 1.78, 20.169], [-2.005, 4.184, 22.688], [1.72, 3.115, 22.646], [-4.808, 9.045, 22.646], [-1.088, 7.975, 22.688], [-8.546, 10.106, 22.67], [-3.4, 6.609, 22.854], [0.316, 5.552, 22.854], [-6.211, 11.453, 22.851], [-2.486, 10.396, 22.838], [-0.607, 1.759, 22.838]]}, "structure_relaxed_in_r2scan": {"lattice_angstrom": [[4.659, 2.69, 0.0], [-9.318, 10.759, 0.0], [1.385, -2.071, 39.259]], "species": ["Cu", "Cu", "Cu", "Cu", "Cu", "Cu", "Cu", "Cu", "Cu", "Cu", "Sb", "Cu", "Cu", "Cu", "Cu", "Sb", "Sb", "Sb", "Sb", "Al", "Al", "Al", "Al", "Al", "Al", "Al", "Al", "Al", "N", "N", "N", "N", "N", "N", "N", "N", "N", "Al", "Al", "Al", "Al", "Al", "Al", "Al", "Al", "Al", "N", "N", "N", "N", "N", "N", "N", "N", "N", "Al", "Al", "Al", "Al", "Al", "Al", "Al", "Al", "Al", "N", "N", "N", "N", "N", "N", "N", "N", "N", "Al", "Al", "Al", "Al", "Al", "Al", "Al", "Al", "Al", "N", "N", "N", "N", "N", "N", "N", "N", "N", "Al", "Al", "Al", "Al", "Al", "Al", "Al", "Al", "Al", "N", "N", "N", "N", "N", "N", "N", "N", "N", "Al", "Al", "Al", "Al", "Al", "Al", "Al", "Al", "Al", "N", "N", "N", "N", "N", "N", "N", "N", "N", "Al", "Al", "Al", "Al", "Al", "Al", "Al", "Al", "Al", "N", "N", "N", "N", "N", "N", "N", "N", "N", "Al", "Al", "Al", "Al", "Al", "Al", "Al", "Al", "Al", "N", "N", "N", "N", "N", "N", "N", "N", "N", "Al", "Al", "Al", "Al", "Al", "Al", "Al", "Al", "Al", "N", "N", "N", "N", "N", "N", "N", "N", "N", "Cu", "Cu", "Cu", "Cu", "Cu", "Cu", "Cu", "Cu", "Cu", "Cu", "Cu", "Cu", "Cu", "Cu", "Cu", "Sb", "Sb", "Sb", "Sb", "Sb", "Sb", "Sb", "Sb", "Sb", "Sb", "Cu", "Cu", "Cu", "Cu", "Cu", "Cu", "Cu", "Cu", "Cu", "Cu", "Cu", "Cu", "Cu", "Cu", "Cu", "Cu", "Cu", "Cu", "Cu", "Cu", "Sb", "Sb", "Sb", "Sb", "Sb", "Sb", "Sb", "Sb", "Sb", "Sb", "Cu", "Cu", "Cu", "Cu", "Cu"], "cartesian_positions_angstrom": [[-0.181, 3.334, -14.693], [1.252, 0.849, -14.692], [-1.534, 5.744, -14.72], [-6.658, 9.234, -14.721], [0.807, 7.053, -14.724], [-4.353, 10.606, -14.722], [-2.949, 8.162, -14.636], [-5.268, 6.802, -14.632], [3.583, 2.22, -14.67], [2.174, 4.662, -14.661], [1.65, 2.731, -12.943], [0.306, 5.242, -12.921], [-6.17, 11.082, -12.92], [-3.319, 6.114, -12.888], [-2.563, 10.193, -12.884], [-4.791, 8.695, -12.8], [-1.076, 7.634, -12.798], [-1.934, 3.801, -12.743], [-8.539, 9.858, -12.739], [-3.113, 5.415, -10.318], [0.007, 5.387, -10.354], [-6.201, 10.76, -10.353], [-3.078, 10.735, -10.318], [1.556, 2.69, -10.236], [-9.274, 10.719, -10.198], [-1.565, 2.747, -10.198], [-1.55, 8.053, -10.16], [-4.671, 8.08, -10.159], [3.134, 3.602, -9.728], [0.017, 3.599, -9.668], [1.573, 0.904, -9.668], [-6.231, 8.982, -9.654], [-1.548, 6.251, -9.654], [-3.101, 8.956, -9.637], [-4.665, 6.286, -9.638], [1.523, 6.307, -9.655], [-4.647, 11.614, -9.654], [3.117, 3.592, -7.77], [-6.228, 8.976, -7.75], [-1.552, 6.257, -7.751], [0.008, 3.6, -7.758], [-7.749, 11.655, -7.757], [1.534, 6.289, -7.755], [-4.658, 11.633, -7.754], [-3.104, 8.97, -7.727], [-4.654, 6.276, -7.728], [-1.554, 2.695, -7.199], [-9.314, 10.756, -7.198], [1.564, 2.696, -7.193], [-1.551, 8.059, -7.173], [-4.667, 8.076, -7.173], [0.001, 5.378, -7.16], [-3.107, 5.381, -7.156], [-6.213, 10.76, -7.159], [-3.105, 10.757, -7.156], [-6.212, 10.76, -5.26], [-4.663, 8.072, -5.262], [-3.106, 10.76, -5.256], [-3.105, 5.378, -5.256], [-1.553, 8.065, -5.262], [-1.552, 2.69, -5.276], [0.001, 5.378, -5.26], [0.001, 0.0, -5.276], [1.556, 2.692, -5.274], [1.55, 0.9, -4.693], [-6.212, 8.968, -4.683], [-4.66, 11.66, -4.688], [-4.66, 6.277, -4.688], [-3.106, 8.964, -4.688], [-3.103, 3.583, -4.688], [-1.552, 6.275, -4.683], [3.108, 3.588, -4.697], [0.001, 3.582, -4.693], [1.553, 0.897, -2.781], [-6.212, 8.966, -2.781], [-4.659, 11.656, -2.781], [-4.659, 6.276, -2.781], [-3.106, 8.966, -2.781], [-3.106, 3.586, -2.781], [-1.553, 6.276, -2.781], [3.106, 3.586, -2.781], [0.0, 3.586, -2.781], [-6.212, 10.759, -2.193], [-4.659, 8.069, -2.193], [-3.106, 10.759, -2.193], [-3.106, 5.38, -2.193], [-1.553, 8.069, -2.193], [-1.553, 2.69, -2.193], [0.0, 5.38, -2.193], [0.0, 0.0, -2.193], [1.553, 2.69, -2.193], [-6.212, 10.759, -0.294], [-4.659, 8.069, -0.294], [-3.106, 10.759, -0.294], [-3.106, 5.38, -0.294], [-1.553, 8.069, -0.294], [-1.553, 2.69, -0.294], [0.0, 5.38, -0.294], [0.0, 0.0, -0.294], [1.553, 2.69, -0.294], [1.553, 0.897, 0.294], [-6.212, 8.966, 0.294], [-4.659, 11.656, 0.294], [-4.659, 6.276, 0.294], [-3.106, 8.966, 0.294], [-3.106, 3.586, 0.294], [-1.553, 6.276, 0.294], [3.106, 3.586, 0.294], [0.0, 3.586, 0.294], [1.553, 0.897, 2.193], [-6.212, 8.966, 2.193], [-4.659, 11.656, 2.193], [-4.659, 6.276, 2.193], [-3.106, 8.966, 2.193], [-3.106, 3.586, 2.193], [-1.553, 6.276, 2.193], [3.106, 3.586, 2.193], [0.0, 3.586, 2.193], [-6.212, 10.759, 2.781], [-4.659, 8.069, 2.781], [-3.106, 10.759, 2.781], [-3.106, 5.38, 2.781], [-1.553, 8.069, 2.781], [-1.553, 2.69, 2.781], [0.0, 5.38, 2.781], [0.0, 0.0, 2.781], [1.553, 2.69, 2.781], [-6.211, 10.76, 4.689], [-4.657, 8.069, 4.688], [-3.104, 10.759, 4.689], [-3.104, 5.38, 4.686], [-1.552, 8.068, 4.69], [-1.551, 2.69, 4.686], [-0.0, 5.379, 4.69], [0.001, 0.0, 4.688], [1.552, 2.691, 4.69], [1.552, 0.899, 5.263], [-6.209, 8.966, 5.261], [-4.657, 11.657, 5.261], [-4.656, 6.275, 5.263], [-3.104, 8.964, 5.263], [-3.104, 3.587, 5.264], [-1.553, 6.273, 5.269], [3.107, 3.59, 5.263], [-0.002, 3.587, 5.269], [-3.105, 3.586, 7.168], [-6.211, 8.968, 7.17], [-4.657, 11.654, 7.17], [-4.658, 6.275, 7.171], [3.106, 3.586, 7.171], [1.552, 0.901, 7.174], [-3.102, 8.962, 7.173], [-1.548, 6.275, 7.181], [0.002, 3.59, 7.181], [-6.213, 10.763, 7.735], [-3.102, 10.755, 7.735], [1.556, 2.696, 7.742], [-1.546, 8.067, 7.742], [-4.659, 8.066, 7.745], [4.656, 2.69, 7.745], [0.01, 5.384, 7.752], [-1.558, 2.691, 7.762], [-3.107, 5.373, 7.762], [-3.091, 10.749, 9.648], [-6.212, 10.775, 9.649], [-4.654, 8.086, 9.657], [-1.544, 8.065, 9.659], [1.555, 2.698, 9.659], [-9.3, 10.753, 9.657], [0.007, 5.382, 9.669], [-1.532, 2.696, 9.667], [-3.09, 5.393, 9.667], [1.55, 0.912, 10.179], [-1.538, 6.275, 10.181], [-3.093, 8.954, 10.18], [0.008, 3.597, 10.181], [-6.216, 8.982, 10.192], [-4.646, 11.642, 10.191], [-4.663, 6.277, 10.248], [3.104, 3.581, 10.25], [1.552, 6.274, 10.311], [-3.872, 4.639, 12.039], [2.092, 5.068, 12.037], [3.454, 2.771, 12.058], [-5.188, 6.976, 12.056], [-6.593, 9.402, 12.062], [-4.464, 11.099, 12.06], [1.305, 1.171, 12.086], [-2.987, 8.608, 12.086], [-1.579, 6.126, 12.104], [-0.137, 3.627, 12.104], [-2.041, 4.193, 13.726], [1.705, 3.17, 13.76], [-8.546, 10.138, 13.721], [-1.054, 7.947, 13.755], [-4.805, 9.038, 13.726], [-0.591, 1.812, 13.921], [-6.228, 11.473, 13.911], [-2.487, 10.375, 13.917], [-3.379, 6.641, 13.915], [0.254, 5.516, 13.941], [-2.019, 4.2, 16.4], [1.714, 3.116, 16.42], [-4.819, 9.054, 16.407], [-1.088, 7.972, 16.413], [-8.539, 10.115, 16.397], [-3.408, 6.624, 16.58], [0.299, 5.543, 16.603], [-6.212, 11.462, 16.577], [-2.489, 10.394, 16.58], [-0.613, 1.778, 16.587], [-3.88, 4.74, 18.297], [-0.152, 3.661, 18.295], [-6.686, 9.584, 18.3], [-2.955, 8.51, 18.289], [3.586, 2.577, 18.302], [-1.556, 6.085, 18.303], [2.173, 5.003, 18.296], [-4.351, 10.937, 18.303], [-5.275, 7.169, 18.291], [1.248, 1.228, 18.306], [-2.008, 4.19, 19.978], [1.713, 3.122, 19.978], [-4.812, 9.045, 19.975], [-1.093, 7.981, 19.976], [-8.538, 10.116, 20.016], [-3.41, 6.618, 20.177], [0.308, 5.554, 20.178], [-6.211, 11.46, 20.191], [-2.479, 10.382, 20.179], [-0.619, 1.785, 20.178], [-2.019, 4.199, 22.723], [1.706, 3.124, 22.695], [-4.819, 9.036, 22.69], [-1.092, 7.972, 22.724], [-8.564, 10.105, 22.731], [-3.399, 6.591, 22.86], [0.29, 5.578, 22.862], [-6.238, 11.45, 22.877], [-2.508, 10.414, 22.846], [-0.609, 1.748, 22.848]]}}], "run_times": ["structure search with the learned potential PET-MAD, 3 runs (100 to 241 atoms): 377 to 929 s each on 16 vCPUs (AMD EPYC, Intel Xeon).", "r²SCAN relaxation in our DFT code, 3 runs (100 to 241 atoms): 215 to 1,533 s each on 16 vCPUs (Intel Xeon).", "r²SCAN single point in our DFT code (169 atoms): 1,008 s on 16 vCPUs (Intel Xeon).", "r²SCAN single point in our DFT code, 2 runs (100 to 241 atoms): 116 to 473 s each on 16 vCPUs (Intel Xeon)."]}